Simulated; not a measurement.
{"series": "Te on C in 3C-SiC", "what_changes": "the dopant's concentration, and with it the shape of its ordered array", "about": "These values are gathered from the members' own records, and the series may have further members that aren't given here. A pair of members is compared in the methods that have both. The methods disagree on it if two put it in opposite orders, each by more than any stated margin, and it's otherwise too close to tell if one is within that margin. Signs are counted likewise. A percentage is null where the mean size is within the margin. Agreement between methods doesn't show that they're right.", "quantities": [{"quantity": "free electrons for each dopant, with holes negative", "methods_and_checks": ["Plane-wave PAW calculations in VASP 6.6.1 (our patched build) of ordered supercells with the undoped lattice, on r²SCAN's structures (with rVV10 in a layered host), with no spin–orbit coupling. Our own script unfolds their bands onto the host's."], "members": [{"member": "0.926% of the C sites (4.5×10²⁰ cm⁻³)", "r²SCAN": 2.0, "TASK": 2.0, "LAK": 2.0}, {"member": "1.56% of the C sites (7.6×10²⁰ cm⁻³)", "note": "In HSE06, r²SCAN, TASK and LAK its effect on the Fermi level is uncertain. In LAK it mixes so much with the band that its mass is rough.", "HSE06": 2.0, "r²SCAN": 2.0, "TASK": 2.0, "LAK": 2.0}, {"member": "3.12% of the C sites (1.5×10²¹ cm⁻³)", "note": "In HSE06, r²SCAN, TASK and LAK it mixes so much with the band that its mass is rough.", "HSE06": 2.0, "r²SCAN": 2.0, "TASK": 2.0, "LAK": 2.0}, {"member": "3.7% of the C sites (1.8×10²¹ cm⁻³)", "note": "In r²SCAN, TASK and LAK its carriers just fill one of the ordered array's bands, and might be free in a random alloy.", "HSE06": 2.0}, {"member": "6.25% of the C sites (3.0×10²¹ cm⁻³)", "note": "In r²SCAN its effect on the Fermi level is uncertain. In HSE06, r²SCAN, TASK and LAK it mixes so much with the band that its mass is rough.", "HSE06": 2.0, "r²SCAN": 2.0, "TASK": 2.0, "LAK": 2.0}], "agreement": {"margin": 0.15, "all methods": {"on_each_member's_sign": {"agree": 4, "disagree": 0}, "on_each_pair's_order": {"agree": 0, "disagree": 0, "too_close_to_tell": 6}}, "TASK against r²SCAN": {"on_each_member's_sign": {"agree": 4, "disagree": 0}, "on_each_pair's_order": {"agree": 0, "disagree": 0, "too_close_to_tell": 6}, "mean_difference": 0.0, "mean_absolute_difference_as_percent_of_the_mean_size": 0.0, "mean_absolute_difference_in_changes_between_members_as_percent_of_their_mean_size": null}, "LAK against r²SCAN": {"on_each_member's_sign": {"agree": 4, "disagree": 0}, "on_each_pair's_order": {"agree": 0, "disagree": 0, "too_close_to_tell": 6}, "mean_difference": 0.0, "mean_absolute_difference_as_percent_of_the_mean_size": 0.0, "mean_absolute_difference_in_changes_between_members_as_percent_of_their_mean_size": null}, "HSE06 against r²SCAN": {"on_each_member's_sign": {"agree": 3, "disagree": 0}, "on_each_pair's_order": {"agree": 0, "disagree": 0, "too_close_to_tell": 3}, "mean_difference": 0.0, "mean_absolute_difference_as_percent_of_the_mean_size": 0.0, "mean_absolute_difference_in_changes_between_members_as_percent_of_their_mean_size": null}}}, {"quantity": "the change in the gap between the host's band edges, at the undoped lattice, in eV", "methods_and_checks": ["Plane-wave PAW calculations in VASP 6.6.1 (our patched build) of ordered supercells with the undoped lattice, on r²SCAN's structures (with rVV10 in a layered host), with no spin–orbit coupling. Our own script unfolds their bands onto the host's. None of these functionals has the carriers' dynamical screening, which narrows a real doped crystal's gap, and only the hybrid has part of their exchange. The gap's narrowing by carriers missed our check: for Si in β-Ga₂O₃ and Zn in GaAs, HSE06 gave only about 12% of that inferred from measurements, and the meta-GGAs about 5%. For 11 isovalent dopants in tetrahedral hosts and In₂O₃, HSE06's change of gap, with the lattice free, always had the measured sign, and a median error of 0.02 eV, or 18% (15 to 34% in the meta-GGAs). It missed our check on the differences between one host's dopants. The array's shape matters. For 147 dopants in two shapes of cell, scaled to one concentration, r²SCAN's change of gap differed by a median of 0.012 eV (28% of it), and for one in ten by over 0.04 eV, or more than its own size. The edges are the host's own, at Γ and at X, and each is the mean of any states that the dopant splits, at one k-point of the cell. Its own states, a split-off one or another valley may lie further into the gap."], "members": [{"member": "0.926% of the C sites (4.5×10²⁰ cm⁻³)", "r²SCAN": -0.09, "TASK": -0.116, "LAK": -0.132}, {"member": "1.56% of the C sites (7.6×10²⁰ cm⁻³)", "note": "In HSE06, r²SCAN, TASK and LAK its effect on the Fermi level is uncertain. In LAK it mixes so much with the band that its mass is rough.", "HSE06": -0.205, "r²SCAN": -0.151, "TASK": -0.193, "LAK": -0.218}, {"member": "3.12% of the C sites (1.5×10²¹ cm⁻³)", "note": "In HSE06, r²SCAN, TASK and LAK it mixes so much with the band that its mass is rough.", "HSE06": -0.341, "r²SCAN": -0.267, "TASK": -0.335, "LAK": -0.373}, {"member": "3.7% of the C sites (1.8×10²¹ cm⁻³)", "note": "In r²SCAN, TASK and LAK its carriers just fill one of the ordered array's bands, and might be free in a random alloy.", "HSE06": -0.661, "r²SCAN": -0.543, "TASK": -0.649, "LAK": -0.715}, {"member": "6.25% of the C sites (3.0×10²¹ cm⁻³)", "note": "In r²SCAN its effect on the Fermi level is uncertain. In HSE06, r²SCAN, TASK and LAK it mixes so much with the band that its mass is rough.", "HSE06": -0.696, "r²SCAN": -0.567, "TASK": -0.675, "LAK": -0.724}], "agreement": {"margin": 0.01, "all methods": {"on_each_member's_sign": {"agree": 5, "disagree": 0}, "on_each_pair's_order": {"agree": 9, "disagree": 0, "too_close_to_tell": 1}}, "TASK against r²SCAN": {"on_each_member's_sign": {"agree": 5, "disagree": 0}, "on_each_pair's_order": {"agree": 10, "disagree": 0}, "mean_difference": -0.07, "mean_absolute_difference_as_percent_of_the_mean_size": 21.6, "mean_absolute_difference_in_changes_between_members_as_percent_of_their_mean_size": 16.9}, "LAK against r²SCAN": {"on_each_member's_sign": {"agree": 5, "disagree": 0}, "on_each_pair's_order": {"agree": 9, "disagree": 0, "too_close_to_tell": 1}, "mean_difference": -0.109, "mean_absolute_difference_as_percent_of_the_mean_size": 33.6, "mean_absolute_difference_in_changes_between_members_as_percent_of_their_mean_size": 26.0}, "HSE06 against r²SCAN": {"on_each_member's_sign": {"agree": 4, "disagree": 0}, "on_each_pair's_order": {"agree": 6, "disagree": 0}, "mean_difference": -0.0938, "mean_absolute_difference_as_percent_of_the_mean_size": 24.5, "mean_absolute_difference_in_changes_between_members_as_percent_of_their_mean_size": 17.7}}}, {"quantity": "the change in the gap once the lattice is free, in eV", "methods_and_checks": ["Plane-wave PAW calculations in VASP 6.6.1 (our patched build) of ordered supercells with the undoped lattice, on r²SCAN's structures (with rVV10 in a layered host), with no spin–orbit coupling. Our own script unfolds their bands onto the host's. None of these functionals has the carriers' dynamical screening, which narrows a real doped crystal's gap, and only the hybrid has part of their exchange. The gap's narrowing by carriers missed our check: for Si in β-Ga₂O₃ and Zn in GaAs, HSE06 gave only about 12% of that inferred from measurements, and the meta-GGAs about 5%. For 11 isovalent dopants in tetrahedral hosts and In₂O₃, HSE06's change of gap, with the lattice free, always had the measured sign, and a median error of 0.02 eV, or 18% (15 to 34% in the meta-GGAs). It missed our check on the differences between one host's dopants. The array's shape matters. For 147 dopants in two shapes of cell, scaled to one concentration, r²SCAN's change of gap differed by a median of 0.012 eV (28% of it), and for one in ten by over 0.04 eV, or more than its own size. The edges are the host's own, at Γ and at X, and each is the mean of any states that the dopant splits, at one k-point of the cell. Its own states, a split-off one or another valley may lie further into the gap. To that is added the undoped host's change of gap, in r²SCAN, under the strain that would free the doped cell."], "members": [{"member": "0.926% of the C sites (4.5×10²⁰ cm⁻³)", "r²SCAN": -0.085, "TASK": -0.111, "LAK": -0.126}, {"member": "1.56% of the C sites (7.6×10²⁰ cm⁻³)", "note": "In HSE06, r²SCAN, TASK and LAK its effect on the Fermi level is uncertain. In LAK it mixes so much with the band that its mass is rough.", "HSE06": -0.195, "r²SCAN": -0.141, "TASK": -0.183, "LAK": -0.208}, {"member": "3.12% of the C sites (1.5×10²¹ cm⁻³)", "note": "In HSE06, r²SCAN, TASK and LAK it mixes so much with the band that its mass is rough.", "HSE06": -0.321, "r²SCAN": -0.246, "TASK": -0.315, "LAK": -0.352}, {"member": "3.7% of the C sites (1.8×10²¹ cm⁻³)", "note": "In r²SCAN, TASK and LAK its carriers just fill one of the ordered array's bands, and might be free in a random alloy.", "HSE06": -0.636, "r²SCAN": -0.519, "TASK": -0.624, "LAK": -0.69}, {"member": "6.25% of the C sites (3.0×10²¹ cm⁻³)", "note": "In r²SCAN its effect on the Fermi level is uncertain. In HSE06, r²SCAN, TASK and LAK it mixes so much with the band that its mass is rough.", "HSE06": -0.655, "r²SCAN": -0.526, "TASK": -0.633, "LAK": -0.683}], "agreement": {"margin": 0.01, "all methods": {"on_each_member's_sign": {"agree": 5, "disagree": 0}, "on_each_pair's_order": {"agree": 9, "disagree": 0, "too_close_to_tell": 1}}, "TASK against r²SCAN": {"on_each_member's_sign": {"agree": 5, "disagree": 0}, "on_each_pair's_order": {"agree": 9, "disagree": 0, "too_close_to_tell": 1}, "mean_difference": -0.0698, "mean_absolute_difference_as_percent_of_the_mean_size": 23.0, "mean_absolute_difference_in_changes_between_members_as_percent_of_their_mean_size": 17.9}, "LAK against r²SCAN": {"on_each_member's_sign": {"agree": 5, "disagree": 0}, "on_each_pair's_order": {"agree": 9, "disagree": 0, "too_close_to_tell": 1}, "mean_difference": -0.108, "mean_absolute_difference_as_percent_of_the_mean_size": 35.7, "mean_absolute_difference_in_changes_between_members_as_percent_of_their_mean_size": 27.8}, "HSE06 against r²SCAN": {"on_each_member's_sign": {"agree": 4, "disagree": 0}, "on_each_pair's_order": {"agree": 5, "disagree": 0, "too_close_to_tell": 1}, "mean_difference": -0.0938, "mean_absolute_difference_as_percent_of_the_mean_size": 26.2, "mean_absolute_difference_in_changes_between_members_as_percent_of_their_mean_size": 18.7}}}, {"quantity": "the lattice's mean linear strain over the dopants' density, in Å³", "methods_and_checks": ["r²SCAN in VASP 6.6.1 (our patched build): the stress of an ordered supercell, relaxed at the undoped lattice, over the host's stiffness. Against measured lattices, for 17 dopants in Si, Ge, diamond, GaAs, GaSb and two oxides, the median error in the strain over the dopants' density was 0.25 Å³, or 9%, with every sign right, which passed our check. In those oxides, Nb's in SrTiO₃ was 1% too large, and Sn's in In₂O₃ 37% too small. It has no layered host."], "members": [{"member": "0.926% of the C sites (4.5×10²⁰ cm⁻³)", "r²SCAN": 6.66}, {"member": "1.56% of the C sites (7.6×10²⁰ cm⁻³)", "note": "In HSE06, r²SCAN, TASK and LAK its effect on the Fermi level is uncertain. In LAK it mixes so much with the band that its mass is rough.", "r²SCAN": 6.79}, {"member": "3.12% of the C sites (1.5×10²¹ cm⁻³)", "note": "In HSE06, r²SCAN, TASK and LAK it mixes so much with the band that its mass is rough.", "r²SCAN": 6.84}, {"member": "3.7% of the C sites (1.8×10²¹ cm⁻³)", "note": "In r²SCAN, TASK and LAK its carriers just fill one of the ordered array's bands, and might be free in a random alloy.", "r²SCAN": 7.02}, {"member": "6.25% of the C sites (3.0×10²¹ cm⁻³)", "note": "In r²SCAN its effect on the Fermi level is uncertain. In HSE06, r²SCAN, TASK and LAK it mixes so much with the band that its mass is rough.", "r²SCAN": 7.0}]}, {"quantity": "the Fermi level's depth into the conduction band, in eV", "methods_and_checks": ["Plane-wave PAW calculations in VASP 6.6.1 (our patched build) of ordered supercells with the undoped lattice, on r²SCAN's structures (with rVV10 in a layered host), with no spin–orbit coupling. Our own script unfolds their bands onto the host's. The rise of the absorption edge, or of the Fermi level over the valence edge, missed our check: for 10 donors in oxides and GaN, HSE06's was always above the measured one, by a median of 0.24 eV, or 82%, and the meta-GGAs' by 0.23 to 0.29 eV. It had the right order in 39 of the 41 pairs of one lab's samples that differ by over 0.05 eV. Between two shapes of cell, for 120 donors and acceptors in r²SCAN, the dopant's effect on the Fermi level differed by a median of 0.006 eV (2% of its depth), and for one in ten by over 0.04 eV (9%). Its effect on the mass differed by under 4% of the mass for nine in ten."], "members": [{"member": "1.56% of the C sites (7.6×10²⁰ cm⁻³)", "note": "In HSE06, r²SCAN, TASK and LAK its effect on the Fermi level is uncertain. In LAK it mixes so much with the band that its mass is rough.", "HSE06": 0.533, "TASK": 0.529, "LAK": 0.437}, {"member": "3.12% of the C sites (1.5×10²¹ cm⁻³)", "note": "In HSE06, r²SCAN, TASK and LAK it mixes so much with the band that its mass is rough."}, {"member": "6.25% of the C sites (3.0×10²¹ cm⁻³)", "note": "In r²SCAN its effect on the Fermi level is uncertain. In HSE06, r²SCAN, TASK and LAK it mixes so much with the band that its mass is rough."}]}, {"quantity": "the electrons' optical mass, in free electron masses", "methods_and_checks": ["Plane-wave PAW calculations in VASP 6.6.1 (our patched build) of ordered supercells with the undoped lattice, on r²SCAN's structures (with rVV10 in a layered host), with no spin–orbit coupling. Our own script unfolds their bands onto the host's. The masses missed our check against measured plasma energies: for 10 pairs of host and dopant, HSE06's median error was 32%, and the meta-GGAs' 19 to 34%. In HSE06, Mo in In₂O₃ got no mass, and counts as a miss. P in Ge was within 1%, Sn in In₂O₃ about 10% too light, C in GaAs 45% too heavy, and Nb in SrTiO₃ 65% too light. Two labs' masses for Al in ZnO themselves differ by a factor of 1.8. Between two shapes of cell, for 120 donors and acceptors in r²SCAN, the dopant's effect on the Fermi level differed by a median of 0.006 eV (2% of its depth), and for one in ten by over 0.04 eV (9%). Its effect on the mass differed by under 4% of the mass for nine in ten."], "members": [{"member": "1.56% of the C sites (7.6×10²⁰ cm⁻³)", "note": "In HSE06, r²SCAN, TASK and LAK its effect on the Fermi level is uncertain. In LAK it mixes so much with the band that its mass is rough.", "HSE06": 0.354, "r²SCAN": 0.372, "TASK": 0.347, "LAK": 0.377}, {"member": "3.12% of the C sites (1.5×10²¹ cm⁻³)", "note": "In HSE06, r²SCAN, TASK and LAK it mixes so much with the band that its mass is rough.", "HSE06": 0.385, "r²SCAN": 0.417, "TASK": 0.385, "LAK": 0.417}, {"member": "6.25% of the C sites (3.0×10²¹ cm⁻³)", "note": "In r²SCAN its effect on the Fermi level is uncertain. In HSE06, r²SCAN, TASK and LAK it mixes so much with the band that its mass is rough.", "HSE06": 0.428, "r²SCAN": 0.459, "TASK": 0.429, "LAK": 0.453}], "agreement": {"margin": 0.03, "all methods": {"on_each_member's_sign": {"agree": 3, "disagree": 0}, "on_each_pair's_order": {"agree": 3, "disagree": 0}}, "r²SCAN against HSE06": {"on_each_member's_sign": {"agree": 3, "disagree": 0}, "on_each_pair's_order": {"agree": 3, "disagree": 0}, "mean_difference": 0.027, "mean_absolute_difference_as_percent_of_the_mean_size": 6.9, "mean_absolute_difference_in_changes_between_members_as_percent_of_their_mean_size": 18.9}, "TASK against HSE06": {"on_each_member's_sign": {"agree": 3, "disagree": 0}, "on_each_pair's_order": {"agree": 3, "disagree": 0}, "mean_difference": -0.002, "mean_absolute_difference_as_percent_of_the_mean_size": 0.7, "mean_absolute_difference_in_changes_between_members_as_percent_of_their_mean_size": 10.8}, "LAK against HSE06": {"on_each_member's_sign": {"agree": 3, "disagree": 0}, "on_each_pair's_order": {"agree": 3, "disagree": 0}, "mean_difference": 0.0267, "mean_absolute_difference_as_percent_of_the_mean_size": 6.9, "mean_absolute_difference_in_changes_between_members_as_percent_of_their_mean_size": 12.2}}}, {"quantity": "the electrons' optical mass over that of the undoped host's rigid bands with as many, less one, in %", "methods_and_checks": ["Plane-wave PAW calculations in VASP 6.6.1 (our patched build) of ordered supercells with the undoped lattice, on r²SCAN's structures (with rVV10 in a layered host), with no spin–orbit coupling. Our own script unfolds their bands onto the host's. Between two shapes of cell, for 120 donors and acceptors in r²SCAN, the dopant's effect on the Fermi level differed by a median of 0.006 eV (2% of its depth), and for one in ten by over 0.04 eV (9%). Its effect on the mass differed by under 4% of the mass for nine in ten."], "members": [{"member": "1.56% of the C sites (7.6×10²⁰ cm⁻³)", "note": "In HSE06, r²SCAN, TASK and LAK its effect on the Fermi level is uncertain. In LAK it mixes so much with the band that its mass is rough.", "HSE06": -2.0, "r²SCAN": 0.0, "TASK": 0.0, "LAK": 0.0}, {"member": "3.12% of the C sites (1.5×10²¹ cm⁻³)", "note": "In HSE06, r²SCAN, TASK and LAK it mixes so much with the band that its mass is rough.", "HSE06": -4.0, "r²SCAN": 1.0, "TASK": 0.0, "LAK": 0.0}, {"member": "6.25% of the C sites (3.0×10²¹ cm⁻³)", "note": "In r²SCAN its effect on the Fermi level is uncertain. In HSE06, r²SCAN, TASK and LAK it mixes so much with the band that its mass is rough.", "HSE06": -5.0, "r²SCAN": -1.0, "TASK": -1.0, "LAK": -4.0}], "agreement": {"margin": 8.0, "all methods": {"on_each_member's_sign": {"agree": 0, "disagree": 0, "too_close_to_tell": 3}, "on_each_pair's_order": {"agree": 0, "disagree": 0, "too_close_to_tell": 3}}, "r²SCAN against HSE06": {"on_each_member's_sign": {"agree": 0, "disagree": 0, "too_close_to_tell": 3}, "on_each_pair's_order": {"agree": 0, "disagree": 0, "too_close_to_tell": 3}, "mean_difference": 3.67, "mean_absolute_difference_as_percent_of_the_mean_size": null, "mean_absolute_difference_in_changes_between_members_as_percent_of_their_mean_size": null}, "TASK against HSE06": {"on_each_member's_sign": {"agree": 0, "disagree": 0, "too_close_to_tell": 3}, "on_each_pair's_order": {"agree": 0, "disagree": 0, "too_close_to_tell": 3}, "mean_difference": 3.33, "mean_absolute_difference_as_percent_of_the_mean_size": null, "mean_absolute_difference_in_changes_between_members_as_percent_of_their_mean_size": null}, "LAK against HSE06": {"on_each_member's_sign": {"agree": 0, "disagree": 0, "too_close_to_tell": 3}, "on_each_pair's_order": {"agree": 0, "disagree": 0, "too_close_to_tell": 3}, "mean_difference": 2.33, "mean_absolute_difference_as_percent_of_the_mean_size": null, "mean_absolute_difference_in_changes_between_members_as_percent_of_their_mean_size": null}}}]}